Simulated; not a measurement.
{"formula": "C8H6N6NiZn", "space_group": "C2/c", "property": "electric field gradients and quadrupole couplings", "method": {"name": "r²SCAN+rVV10", "program": "our DFT code", "known_error": "In our tests on 74 crystals, 83 quadrupole couplings of various elements lay typically 10% from the measured ones, and within 25% four times in five, though small ones can be far off."}, "notes": ["The gradients are for atoms at rest. Vzz is the tensor's principal value of largest size. A coupling is the size of eQVzz/h, for the isotope's tabulated quadrupole moment Q (Stone, IAEA, INDC(NDS)-0833, 2021). A site's number counts its element's sites in the structure's order.", "The gradient at Ni is less sure than the known error says. In our repeats of gradients over 0.3 × 10²¹ V/m² that passed our other checks, our DFT code's and VASP's sizes differed by over a quarter at 17 of 48 sites of Ni and 12 of 44 of Ir, against 4% of all others.", "Our tests had no ²H, and no ¹⁴N in a molecule. Where water or a CH₃, NH₃ or NH₄ group turns, a measured coupling is an average, and can be far smaller.", "The remaining notes are on the crystal's structure and ground state.", "The gap in r²SCAN+rVV10 is typically 20 to 30% too narrow, by our tests."], "caution": "The crystal's structure or ground state is in some doubt; see the notes after the results.", "values": {"sites": {"Zn": {"Vzz_1e21_V_per_m2": -4.57, "asymmetry": 0.27, "isotope": "67Zn", "quadrupole_coupling_size_MHz": 13.5, "highest_NQR_line_MHz": 3.99}, "Ni": {"Vzz_1e21_V_per_m2": -7.77, "asymmetry": 0.06, "isotope": "61Ni", "quadrupole_coupling_size_MHz": 30.5, "highest_NQR_line_MHz": 15.2}, "C1": {"Vzz_1e21_V_per_m2": 2.06, "asymmetry": 0.07}, "C2": {"Vzz_1e21_V_per_m2": -4.02, "asymmetry": 0.03}, "C3": {"Vzz_1e21_V_per_m2": -5.79, "asymmetry": 0.07}, "C4": {"Vzz_1e21_V_per_m2": -5.82, "asymmetry": 0.08}, "N1": {"Vzz_1e21_V_per_m2": -4.78, "asymmetry": 0.24, "Vzz_axis": "towards a neighbouring C", "isotope": "14N", "quadrupole_coupling_size_MHz": 2.36, "highest_NQR_line_MHz": 1.91}, "N2": {"Vzz_1e21_V_per_m2": -4.57, "asymmetry": 0.26, "Vzz_axis": "towards a neighbouring C", "isotope": "14N", "quadrupole_coupling_size_MHz": 2.26, "highest_NQR_line_MHz": 1.84}, "N3": {"Vzz_1e21_V_per_m2": -7.83, "asymmetry": 0.03, "Vzz_axis": "towards a neighbouring C", "isotope": "14N", "quadrupole_coupling_size_MHz": 3.87, "highest_NQR_line_MHz": 2.93}, "H1": {"Vzz_1e21_V_per_m2": 2.74, "asymmetry": 0.04, "isotope": "2H", "quadrupole_coupling_size_MHz": 0.189, "highest_NQR_line_MHz": 0.144}, "H2": {"Vzz_1e21_V_per_m2": 2.75, "asymmetry": 0.05, "isotope": "2H", "quadrupole_coupling_size_MHz": 0.19, "highest_NQR_line_MHz": 0.145}, "H3": {"Vzz_1e21_V_per_m2": 2.78, "asymmetry": 0.04, "isotope": "2H", "quadrupole_coupling_size_MHz": 0.192, "highest_NQR_line_MHz": 0.146}}}, "structure": {"cell": {"a": 12.521, "b": 7.524, "c": 12.266, "beta": 100.28}, "sites": [["Zn", "4e", 0, 0.143, 0.25], ["Ni", "4c", 0.25, 0.25, 0], ["C", "8f", 0.1248, 0.2916, 0.6108], ["C", "8f", 0.1319, 0.3609, 0.5026], ["C", "8f", 0.1544, 0.111, 0.9078], ["C", "8f", 0.159, 0.2453, 0.1006], ["N", "8f", 0.0946, 0.019, 0.8508], ["N", "8f", 0.0992, 0.2417, 0.1626], ["N", "8f", 0.138, 0.419, 0.4166], ["H", "8f", 0.0533, 0.3463, 0.6384], ["H", "8f", 0.1975, 0.3284, 0.6696], ["H", "8f", 0.1191, 0.147, 0.6073]], "relaxed_in": "r²SCAN+rVV10", "starting_structure": "a measured one from the Crystallography Open Database"}, "ground_state": {"method": "r²SCAN+rVV10", "program": "our DFT code", "energy_above_hull_meV_per_atom": 272, "magnetic_order": "none"}, "notes_on_the_results": {"notes": ["By Löwdin's projections, N1's p orbital along the axis of Vzz holds 1.50 electrons, and the two across it 1.24 each on average; N2's p orbital along the axis of Vzz holds 1.49 electrons, and the two across it 1.24 each on average; N3's p orbital along the axis of Vzz holds 1.50 electrons, and the two across it 1.13 each on average. These counts move charge from anions to cations, so they compare only between sites with like neighbours, and to about 0.03 electron. In our tests such counts followed large changes of a gradient, but not always those of about 10%.", "The remaining notes are on the crystal's structure and ground state.", "Its volume ends 7% smaller than in the measured structure from which it began."]}, "run_times": {"this_property": ["Our DFT code, r²SCAN+rVV10 single point with electric field gradients (44 atoms, 75 k-points): 30 s on 16 vCPUs (AMD EPYC).", "Our DFT code, r²SCAN+rVV10 single point (44 atoms, 75 k-points): 28 s on 16 vCPUs (AMD EPYC).", "Together these used 15 vCPU-minutes."]}}